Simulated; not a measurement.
{"formula": "Ba2Cu(BO3)2", "space_group": "C2/m", "property": "Bader charges", "method": {"name": "r²SCAN+U (U = 3 eV on Cu), with Bader's analysis of the density", "program": "our DFT code", "known_error": "In our tests on over 100 crystals, our DFT code's and VASP's mean charges of an element differed by 0.01 e in the median, and by about 0.3 e at most, in perchlorates, where our DFT code's match a calculation with all the electrons."}, "notes": ["Sites are numbered by element in the order of the structure's list, and are given only where an element's atoms differ by 0.05 e or more.", "A Bader charge is not an oxidation state: in a salt it's usually smaller, and in an alloy it also counts how the atoms share the space.", "Our own script averages the atoms' charges, and gives any maximum of the density on a bond between two like atoms of a non-metal or metalloid to those atoms.", "The remaining notes are on the crystal's structure and ground state.", "In our tests on ten oxides and oxychlorides of divalent Cu, the gap in r²SCAN with a U missed measured ones by 0.4 eV on average, and was from 1.0 too narrow to 0.4 too wide.", "r²SCAN+U can choose the wrong magnetic order, or give one to a crystal that really has none."], "caution": "The crystal's structure or ground state is in some doubt; see the notes after the results.", "values": {"mean_charges_e": {"Ba": 1.62, "Cu": 1.17, "B": 2.4, "O": -1.54}, "charges_of_unlike_sites_e": {"O1": -1.59, "O2": -1.51}, "mean_basin_volumes_Å3": {"Ba": 23.3, "Cu": 11.5, "B": 1.6, "O": 14.8}}, "structure": {"cell": {"a": 10.636, "b": 5.053, "c": 6.175, "beta": 115.51}, "sites": [["Ba", "4i", 0.1949, 0, 0.6949], ["Cu", "2a", 0, 0, 0], ["B", "4i", 0.4796, 0, 0.2232], ["O", "4i", 0.3419, 0, 0.1706], ["O", "8j", 0.0543, 0.2646, 0.2551]], "relaxed_in": "r²SCAN+U (U = 3 eV on Cu)", "starting_structure": "a calculated one from the Open Quantum Materials Database"}, "ground_state": {"method": "r²SCAN+U", "program": "our DFT code", "energy_above_hull_meV_per_atom": 7, "magnetic_order": "antiferromagnetic"}, "notes_on_the_results": {"notes": ["The remaining notes are on the crystal's structure and ground state.", "The crystal lies 7 meV per atom above another structure of this formula, one from the Materials Project in space group Pnma."]}, "run_times": {"this_property": ["Our DFT code, r²SCAN+U single point with Bader charges (22 atoms, 140 k-points, spin-polarised): 48 s on 16 vCPUs (AMD EPYC)."]}}